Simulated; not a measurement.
{"material": "P4₂/mnm TaO₂(100) on Pm-3m MgAg(110)", "family": "joints between two conductors", "design": {"substrate": "MgAg", "film": "TaO2", "fit": 1}, "method": "One abrupt interface between two stoichiometric slabs in vacuum, at 0 K, with the film strained to the substrate. Indices are on the axes of each space group's standard setting. Each crystal was relaxed beforehand in r²SCAN+rVV10 in VASP. The learned potential PET-MAD ranked its faces and endings, and with D3 chose the arrangement, and but for magnetic metals and some other magnets set the film's thinning and inner displacements and each slab's far face, which DFT holds as they are. r²SCAN+rVV10 in our DFT code (PAW, 480 eV, dipole correction) relaxed up to 6 Å on each side of the interface, and the same atoms of each slab alone, for up to three pairs of endings. The values are those of the pair with the highest work of separation less the cost of its two cuts, which is the potential's less what the bare slabs gain in DFT.", "check_against_measurements": {"summary": "The works were compared with published values for 30 pairs. The 6 pairs of solid elements, whose values rest on estimated surface energies, were 0.27 J/m² off (root mean square), but the 24 of a metal on a carbide, nitride or boride, mostly measured as liquid drops and then raised by 28% (the median by which the solid metals' calculated surface energies exceed their liquids' measured surface tensions), were 1.3 J/m² too high on average, and their differences hardly beat predicting none (1.15 against 1.26 J/m²). The work functions of 41 faces, nearly all of elements, were 0.31 eV off, and 0.11 eV too low on average. Works between other compounds, and the distance, are unchecked. About a fifth of the library was added after this comparison: most of its magnets, ordered alloys and semimetals, every crystal of over 24 atoms, and those with Pr, Nd or a noble gas.", "properties": {"work of separation": {"bar": "missed, with an error in a change of 1.18 J/m², against a bar of 0.45 and 1.44 for predicting no change", "least_change_taken_as_resolved": "1.45 J/m²"}, "contact potential": {"bar": "missed, with an error in a change of 0.41 eV, against a bar of 0.30 and 0.82 for predicting no change", "least_change_taken_as_resolved": "0.45 eV"}}}, "warnings": ["Nothing tests how far the two crystals would react in time, or whether this interface could be grown. Other faces, endings or oxygen contents can give very different values."], "caution": "Some of these results are doubtful; see the notes after them.", "substrate": {"formula": "MgAg", "space_group": "Pm-3m", "lattice_lengths_A": [3.286, 3.286, 3.286], "face": "(110)", "cells_in_the_ending": 1, "outer_planes_before_relaxing": "MgAg, MgAg at 2.3 Å", "on_the_relaxed_bare_face": "each element's outermost atom lies at a depth of 0.0 Å for Mg and 0.2 Å for Ag", "bare_work_function_eV": 4.18}, "film": {"formula": "TaO2", "space_group": "P4_2/mnm", "lattice_lengths_A": [4.948, 4.948, 2.853], "face": "(100)", "cells_in_the_ending": 1, "outer_planes_before_relaxing": "O, Ta at 1.1 Å, O at 2.1 Å, O at 2.5 Å", "on_the_relaxed_bare_face": "each element's outermost atom lies at a depth of 0.0 Å for O and 1.4 Å for Ta", "note": "The lattice lengths are the unstrained crystal's, and the bare levels the strained film's.", "bare_work_function_eV": 4.67}, "fit": "10 cells of TaO₂(100) on 9 of MgAg(110), with [010] along [2-21], in 137.4 Å² and 240 atoms; the film is strained by −0.4% and −2.3% in the plane and +1.5% along its normal", "values": {"work_of_separation_J_per_m2": 1.12, "shortest_distance_across_A": 1.92, "contact_potential_eV": 0.49}, "standard_errors": {}, "definitions": {"work_of_separation_J_per_m2": "The energy to part the interface into two relaxed slabs, with the film still strained.", "shortest_distance_across_A": "The shortest distance between an atom of the substrate and one of the film.", "contact_potential_eV": "The film's work function less the substrate's, on the bare faces that join."}, "search": ["the learned potential PET-MAD, with D3's dispersion, relaxed 32 placings, and has a work of separation of 1.14 J/m² for this one", "MgAg ends, before relaxing and in one cell of its face, in MgAg, MgAg at 2.3 Å", "TaO₂ ends, before relaxing and in one cell of its face, in O, Ta at 1.1 Å, O at 2.1 Å, O at 2.5 Å"], "other_endings": [], "bonding": "shortest distance across 1.92 Å (O–Mg, the film's atom first); contacts within 1.17 times their covalent radii and 0.7 Å of both atoms' shortest: O–Mg 9.5 per nm² at 1.92–2.20 Å, Ta–Ag 5.8 per nm² at 2.99–3.52 Å", "structure": {"cell_A": [[3.286, 9.294, 0.0], [-13.143, 4.647, 0.0], [0.0, 0.0, 38.4]], "symbols": "Mg Ag Mg Ag Mg Ag Mg Ag Mg Ag Mg Ag Mg Ag Mg Ag Mg Ag Mg Ag Mg Ag Mg Ag Mg Ag Mg Ag Mg Ag Mg Ag Mg Ag Mg Ag Mg Ag Mg Ag Mg Ag Mg Ag Mg Ag Mg Ag Mg Ag Mg Ag Mg Ag Mg Ag Mg Ag Mg Ag Mg Ag Mg Ag Mg Ag Mg Ag Mg Ag Mg Ag Mg Ag Mg Ag Mg Ag Mg Ag Mg Ag Mg Ag Mg Ag Mg Ag Mg Ag O Ta O O Ta O O Ta O O Ta O O Ta O O Ta O O Ta O O Ta O O Ta O O Ta O O Ta O O Ta O O Ta O O Ta O O Ta O O Ta O O Ta O O Ta O O Ta O O Ta O O Ta O O Ta O O Ta O O Ta O O Ta O O Ta O O Ta O O Ta O O Ta O O Ta O O Ta O O Ta O O Ta O O Ta O O Ta O O Ta O O Ta O O Ta O O Ta O O Ta O O Ta O O Ta O O Ta O O Ta O O Ta O O Ta O O Ta O O Ta O O Ta O O Ta O", "substrate_atoms": 90, "positions_from_the_learned_potential_A": [[-9.86, 4.65, 7.59], [-8.21, 6.97, 7.81], [-9.86, 6.97, 10.02], [-8.21, 4.65, 9.95], [-9.86, 4.65, 12.29], [-8.21, 6.97, 12.29], [-9.86, 7.03, 14.53], [-8.24, 4.73, 14.43], [-9.95, 4.64, 16.69], [-8.15, 6.75, 16.65], [-9.86, 9.3, 7.59], [-8.21, 11.62, 7.81], [-9.86, 11.61, 10.02], [-8.21, 9.29, 9.95], [-9.86, 9.29, 12.29], [-8.21, 11.62, 12.29], [-9.84, 11.54, 14.49], [-8.0, 9.22, 14.82], [-9.95, 9.11, 16.91], [-8.33, 11.43, 16.68], [-6.57, 4.65, 7.59], [-4.93, 6.97, 7.81], [-6.57, 6.97, 10.02], [-4.93, 4.65, 9.95], [-6.57, 4.65, 12.29], [-4.93, 6.97, 12.29], [-6.44, 6.95, 14.57], [-4.88, 4.68, 14.69], [-5.51, 5.77, 17.68], [-5.77, 8.57, 16.9], [-6.57, 9.3, 7.59], [-4.93, 11.62, 7.81], [-6.57, 11.61, 10.02], [-4.93, 9.29, 9.95], [-6.57, 9.29, 12.29], [-4.93, 11.62, 12.29], [-6.5, 11.65, 14.61], [-4.84, 9.37, 14.49], [-5.72, 11.01, 17.6], [-7.18, 4.02, 16.8], [-3.28, 4.65, 7.59], [-1.64, 6.97, 7.81], [-3.29, 6.97, 10.02], [-1.64, 4.65, 9.95], [-3.29, 4.65, 12.29], [-1.64, 6.97, 12.29], [-3.33, 7.03, 14.8], [-1.72, 4.75, 14.94], [-2.78, 4.68, 17.81], [-1.3, 7.2, 16.79], [-3.28, 9.3, 7.59], [-4.93, 2.32, 7.81], [-3.29, 11.61, 10.02], [-1.64, 9.29, 9.95], [-3.29, 9.29, 12.29], [-4.93, 2.32, 12.29], [-6.54, 2.35, 14.66], [-1.67, 9.34, 14.74], [-3.0, 9.33, 17.42], [-4.61, 2.96, 16.93], [-13.14, 4.65, 7.59], [-11.5, 6.97, 7.81], [0.0, 2.32, 10.02], [-11.5, 4.65, 9.95], [0.0, 0.0, 12.29], [-11.5, 6.97, 12.29], [-0.11, 2.36, 14.5], [-11.55, 4.64, 14.54], [3.25, 9.22, 16.8], [-11.63, 6.89, 16.59], [0.0, 4.65, 7.59], [1.64, 6.97, 7.81], [0.0, 6.97, 10.02], [-11.5, 9.29, 9.95], [0.0, 4.65, 12.29], [1.64, 6.97, 12.29], [-0.02, 6.97, 14.46], [1.57, 4.63, 14.65], [0.12, 4.55, 17.18], [1.63, 6.99, 16.61], [0.0, 9.3, 7.59], [-1.64, 2.32, 7.81], [-3.29, 2.32, 10.02], [1.64, 9.29, 9.95], [0.0, 9.29, 12.29], [-1.64, 2.32, 12.29], [-3.28, 2.34, 14.57], [1.59, 9.31, 14.63], [0.12, 9.4, 17.11], [-1.63, 2.43, 16.84], [-3.27, 7.73, 30.81], [-2.1, 6.86, 29.54], [-2.21, 10.73, 28.85], [-1.68, 8.09, 28.16], [-2.59, 9.69, 27.13], [-0.88, 10.34, 26.17], [-3.03, 8.44, 25.69], [-2.09, 6.92, 24.64], [-2.15, 10.94, 23.68], [-1.58, 8.22, 23.18], [-2.62, 9.72, 22.14], [-0.87, 10.33, 21.27], [-3.03, 8.43, 20.71], [-2.12, 6.97, 19.6], [-2.28, 10.68, 18.73], [-4.92, 3.09, 30.81], [-3.75, 2.21, 29.54], [-3.86, 6.09, 28.85], [-3.32, 3.45, 28.16], [-4.23, 5.04, 27.13], [-2.52, 5.69, 26.17], [-4.67, 3.8, 25.69], [-3.73, 2.27, 24.64], [-3.77, 6.31, 23.63], [-3.28, 3.53, 23.17], [-4.18, 5.04, 22.09], [-2.53, 5.69, 21.1], [-4.64, 3.78, 20.62], [-3.75, 2.14, 19.61], [-3.85, 6.12, 18.74], [-5.9, 8.66, 30.81], [-4.73, 7.79, 29.54], [-4.84, 11.66, 28.85], [-4.3, 9.02, 28.16], [-5.22, 10.62, 27.13], [-3.51, 11.27, 26.17], [-5.66, 9.37, 25.69], [-4.72, 7.85, 24.64], [-4.78, 11.88, 23.65], [-4.29, 9.1, 23.2], [-5.1, 10.6, 22.14], [-3.48, 11.3, 21.15], [-5.63, 9.42, 20.65], [-4.69, 7.84, 19.6], [-4.81, 12.06, 18.93], [-7.55, 4.02, 30.81], [-6.38, 3.14, 29.54], [-6.49, 7.01, 28.85], [-5.95, 4.37, 28.16], [-6.86, 5.97, 27.13], [-5.15, 6.62, 26.17], [-7.3, 4.73, 25.69], [-6.36, 3.2, 24.64], [-6.43, 7.22, 23.65], [-5.89, 4.49, 23.13], [-6.88, 6.03, 22.11], [-5.13, 6.6, 21.21], [-7.14, 4.74, 20.54], [-6.17, 3.1, 19.53], [-6.48, 7.04, 18.88], [-8.53, 9.59, 30.81], [-7.36, 8.72, 29.54], [-7.47, 12.59, 28.85], [-6.93, 9.95, 28.16], [-7.85, 11.54, 27.13], [-6.14, 12.2, 26.17], [-8.29, 10.3, 25.69], [-7.35, 8.78, 24.64], [-7.43, 12.79, 23.66], [-6.92, 10.07, 23.12], [-7.95, 11.56, 22.18], [-6.18, 12.2, 21.3], [-8.21, 10.4, 20.5], [-7.2, 8.76, 19.58], [-10.35, 4.22, 18.57], [-10.17, 4.95, 30.81], [-9.0, 4.07, 29.54], [-9.11, 7.94, 28.85], [-8.58, 5.3, 28.16], [-9.49, 6.9, 27.13], [-7.78, 7.55, 26.17], [-9.93, 5.66, 25.69], [-8.99, 4.13, 24.64], [-9.04, 8.16, 23.64], [-8.58, 5.35, 23.15], [-9.36, 6.92, 22.13], [-7.72, 7.67, 21.15], [-9.78, 6.05, 20.35], [-8.97, 4.19, 19.99], [-8.95, 8.83, 18.62], [1.98, 5.88, 30.81], [-9.99, 9.65, 29.54], [3.04, 8.87, 28.85], [-9.56, 10.88, 28.16], [2.67, 7.83, 27.13], [-8.77, 13.13, 26.17], [2.23, 6.59, 25.69], [-9.98, 9.71, 24.64], [3.12, 9.07, 23.65], [-9.59, 10.91, 23.14], [2.69, 7.89, 22.13], [-8.69, 13.21, 21.21], [2.27, 6.93, 20.36], [-10.05, 9.8, 19.94], [-13.08, 4.72, 18.75], [0.34, 1.23, 30.81], [-11.63, 5.0, 29.54], [1.4, 4.23, 28.85], [-11.2, 6.23, 28.16], [1.03, 3.18, 27.13], [-10.41, 8.48, 26.17], [0.58, 1.94, 25.69], [-11.62, 5.06, 24.64], [1.46, 4.42, 23.64], [-11.17, 6.33, 23.05], [0.91, 3.24, 22.14], [-10.44, 8.53, 21.26], [0.57, 2.12, 20.46], [-11.52, 5.16, 19.86], [1.71, 4.97, 18.51], [-0.65, 6.8, 30.81], [0.52, 5.93, 29.54], [0.41, 9.8, 28.85], [0.95, 7.16, 28.16], [0.04, 8.76, 27.13], [1.75, 9.41, 26.17], [-0.4, 7.52, 25.69], [0.54, 5.99, 24.64], [0.48, 10.01, 23.69], [1.01, 7.22, 23.13], [0.13, 8.79, 22.15], [1.79, 9.52, 21.22], [-0.48, 7.62, 20.67], [0.47, 6.13, 19.69], [0.46, 9.68, 18.99], [-2.29, 2.16, 30.81], [-1.12, 1.28, 29.54], [-1.23, 5.16, 28.85], [-0.69, 2.52, 28.16], [-1.6, 4.11, 27.13], [0.11, 4.76, 26.17], [-2.04, 2.87, 25.69], [-1.1, 1.34, 24.64], [-1.15, 5.38, 23.63], [-0.67, 2.55, 23.14], [-1.6, 4.14, 22.1], [0.14, 4.85, 21.12], [-2.04, 2.9, 20.62], [-1.23, 1.38, 19.57], [-1.11, 5.27, 18.71]], "relaxed_positions_A": [[-9.86, 4.65, 7.59], [-8.21, 6.97, 7.81], [-9.86, 6.97, 10.02], [-8.21, 4.65, 9.95], [-9.86, 4.65, 12.29], [-8.21, 6.97, 12.29], [-9.88, 7.03, 14.54], [-8.24, 4.72, 14.44], [-9.94, 4.67, 16.74], [-8.16, 6.77, 16.67], [-9.86, 9.3, 7.59], [-8.21, 11.62, 7.81], [-9.86, 11.61, 10.02], [-8.21, 9.29, 9.95], [-9.86, 9.29, 12.29], [-8.21, 11.62, 12.29], [-9.83, 11.56, 14.5], [-8.04, 9.22, 14.8], [-9.93, 9.08, 17.03], [-8.32, 11.4, 16.72], [-6.57, 4.65, 7.59], [-4.93, 6.97, 7.81], [-6.57, 6.97, 10.02], [-4.93, 4.65, 9.95], [-6.57, 4.65, 12.29], [-4.93, 6.97, 12.29], [-6.43, 6.96, 14.61], [-4.87, 4.65, 14.67], [-5.54, 5.84, 17.75], [-5.85, 8.64, 16.94], [-6.57, 9.3, 7.59], [-4.93, 11.62, 7.81], [-6.57, 11.61, 10.02], [-4.93, 9.29, 9.95], [-6.57, 9.29, 12.29], [-4.93, 11.62, 12.29], [-6.52, 11.65, 14.6], [-4.83, 9.37, 14.52], [-5.62, 11.13, 17.55], [-7.14, 4.06, 16.79], [-3.28, 4.65, 7.59], [-1.64, 6.97, 7.81], [-3.29, 6.97, 10.02], [-1.64, 4.65, 9.95], [-3.29, 4.65, 12.29], [-1.64, 6.97, 12.29], [-3.31, 7.02, 14.79], [-1.74, 4.73, 14.95], [-2.75, 4.72, 17.86], [-1.3, 7.14, 16.85], [-3.28, 9.3, 7.59], [-4.93, 2.32, 7.81], [-3.29, 11.61, 10.02], [-1.64, 9.29, 9.95], [-3.29, 9.29, 12.29], [-4.93, 2.32, 12.29], [-6.53, 2.33, 14.69], [-1.67, 9.31, 14.75], [-3.0, 9.27, 17.51], [-4.58, 2.99, 17.0], [-13.14, 4.65, 7.59], [-11.5, 6.97, 7.81], [0.0, 2.32, 10.02], [-11.5, 4.65, 9.95], [0.0, 0.0, 12.29], [-11.5, 6.97, 12.29], [-0.12, 2.36, 14.54], [-11.56, 4.66, 14.54], [3.28, 9.19, 16.88], [-11.65, 6.87, 16.65], [0.0, 4.65, 7.59], [1.64, 6.97, 7.81], [0.0, 6.97, 10.02], [-11.5, 9.29, 9.95], [0.0, 4.65, 12.29], [1.64, 6.97, 12.29], [-0.02, 6.96, 14.48], [1.58, 4.64, 14.68], [0.11, 4.57, 17.24], [1.66, 6.98, 16.65], [0.0, 9.3, 7.59], [-1.64, 2.32, 7.81], [-3.29, 2.32, 10.02], [1.64, 9.29, 9.95], [0.0, 9.29, 12.29], [-1.64, 2.32, 12.29], [-3.3, 2.29, 14.6], [1.61, 9.29, 14.64], [0.11, 9.35, 17.1], [-1.63, 2.42, 16.91], [-3.29, 7.72, 30.94], [-2.12, 6.84, 29.67], [-2.23, 10.72, 28.99], [-1.69, 8.08, 28.29], [-2.6, 9.67, 27.27], [-0.89, 10.33, 26.3], [-3.04, 8.43, 25.82], [-2.1, 6.9, 24.77], [-2.14, 10.94, 23.8], [-1.59, 8.19, 23.3], [-2.64, 9.72, 22.28], [-0.89, 10.25, 21.33], [-3.02, 8.44, 20.86], [-2.22, 7.01, 19.69], [-2.32, 10.66, 18.81], [-4.93, 3.07, 30.94], [-3.76, 2.2, 29.67], [-3.87, 6.07, 28.99], [-3.33, 3.43, 28.29], [-4.24, 5.03, 27.27], [-2.53, 5.68, 26.3], [-4.68, 3.78, 25.82], [-3.74, 2.26, 24.77], [-3.78, 6.31, 23.74], [-3.3, 3.55, 23.3], [-4.22, 5.03, 22.22], [-2.58, 5.64, 21.21], [-4.63, 3.75, 20.77], [-3.71, 2.13, 19.74], [-3.85, 6.12, 18.78], [-5.91, 8.65, 30.94], [-4.74, 7.77, 29.67], [-4.85, 11.65, 28.99], [-4.32, 9.01, 28.29], [-5.23, 10.6, 27.27], [-3.52, 11.26, 26.3], [-5.67, 9.36, 25.82], [-4.73, 7.83, 24.77], [-4.8, 11.86, 23.79], [-4.3, 9.1, 23.33], [-5.13, 10.61, 22.29], [-3.49, 11.29, 21.28], [-5.65, 9.43, 20.78], [-4.68, 7.85, 19.75], [-4.8, 12.09, 19.02], [-7.56, 4.0, 30.94], [-6.39, 3.13, 29.67], [-6.5, 7.0, 28.99], [-5.96, 4.36, 28.29], [-6.87, 5.95, 27.27], [-5.16, 6.61, 26.3], [-7.31, 4.71, 25.82], [-6.37, 3.19, 24.77], [-6.41, 7.22, 23.75], [-5.91, 4.46, 23.27], [-6.9, 5.98, 22.21], [-5.13, 6.58, 21.29], [-7.11, 4.71, 20.63], [-6.13, 3.04, 19.63], [-6.55, 7.07, 18.95], [-8.54, 9.58, 30.94], [-7.37, 8.7, 29.67], [-7.48, 12.58, 28.99], [-6.94, 9.94, 28.29], [-7.86, 11.53, 27.27], [-6.15, 12.19, 26.3], [-8.3, 10.29, 25.82], [-7.36, 8.76, 24.77], [-7.43, 12.79, 23.77], [-6.96, 10.05, 23.25], [-7.97, 11.54, 22.3], [-6.2, 12.2, 21.42], [-8.23, 10.39, 20.64], [-7.22, 8.72, 19.73], [-10.3, 4.24, 18.63], [-10.19, 4.93, 30.94], [-9.02, 4.06, 29.67], [-9.13, 7.93, 28.99], [-8.59, 5.29, 28.29], [-9.5, 6.88, 27.27], [-7.79, 7.54, 26.3], [-9.94, 5.64, 25.82], [-9.0, 4.12, 24.77], [-9.06, 8.17, 23.76], [-8.56, 5.32, 23.29], [-9.35, 6.9, 22.29], [-7.72, 7.65, 21.29], [-9.86, 6.01, 20.57], [-8.97, 4.17, 20.11], [-8.92, 8.8, 18.72], [1.97, 5.86, 30.94], [-10.0, 9.63, 29.67], [3.03, 8.86, 28.99], [-9.57, 10.87, 28.29], [2.66, 7.81, 27.27], [-8.78, 13.11, 26.3], [2.22, 6.57, 25.82], [-9.99, 9.69, 24.77], [3.12, 9.1, 23.75], [-9.61, 10.91, 23.28], [2.67, 7.88, 22.26], [-8.71, 13.19, 21.29], [2.26, 6.92, 20.48], [-10.09, 9.77, 20.05], [-13.1, 4.76, 18.81], [0.33, 1.21, 30.94], [-11.64, 4.99, 29.67], [1.39, 4.21, 28.99], [-11.22, 6.22, 28.29], [1.01, 3.17, 27.27], [-10.42, 8.47, 26.3], [0.57, 1.93, 25.82], [-11.63, 5.04, 24.77], [1.44, 4.4, 23.77], [-11.16, 6.3, 23.19], [0.93, 3.2, 22.29], [-10.44, 8.5, 21.37], [0.57, 2.05, 20.62], [-11.51, 5.11, 19.93], [1.72, 4.97, 18.54], [-0.66, 6.79, 30.94], [0.51, 5.92, 29.67], [0.4, 9.79, 28.99], [0.94, 7.15, 28.29], [0.03, 8.74, 27.27], [1.74, 9.4, 26.3], [-0.41, 7.5, 25.82], [0.53, 5.97, 24.77], [0.47, 10.01, 23.78], [0.99, 7.2, 23.27], [0.09, 8.74, 22.26], [1.73, 9.51, 21.33], [-0.49, 7.55, 20.75], [0.52, 6.03, 19.83], [0.5, 9.7, 18.94], [-2.3, 2.14, 30.94], [-1.13, 1.27, 29.67], [-1.24, 5.14, 28.99], [-0.7, 2.5, 28.29], [-1.61, 4.1, 27.27], [0.09, 4.75, 26.3], [-2.06, 2.85, 25.82], [-1.12, 1.33, 24.77], [-1.17, 5.37, 23.77], [-0.69, 2.56, 23.28], [-1.59, 4.13, 22.24], [0.13, 4.82, 21.28], [-2.06, 2.89, 20.78], [-1.26, 1.34, 19.74], [-1.08, 5.28, 18.85]], "largest_force_eV_per_A": 0.084}, "notes_on_the_results": {"warnings": ["The joined cell has rearranged, moving an atom of Mg in MgAg by 2.2 Å, and another search could end elsewhere.", "Alone, the slab of TaO₂ has rearranged, moving an atom of O by 1.4 Å. Its bare levels are that slab's, and the work is measured against it."]}, "run_times": ["structure search with the learned potential PET-MAD and D3 (240 atoms): 687 s on 16 vCPUs (AMD EPYC).", "r²SCAN+rVV10 relaxation of a slab in our DFT code, 3 runs (90 to 240 atoms): 193 to 1,866 s each on 16 vCPUs (AMD EPYC).", "r²SCAN+rVV10 single point of a slab in our DFT code, 3 runs (90 to 240 atoms): 96 to 516 s each on 16 vCPUs (AMD EPYC)."]}